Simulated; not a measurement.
{"formula": "YAsO4", "space_group": "I4_1/amd", "property": "relaxed structure and ground state", "method": {"name": "optB86b-vdW", "program": "VASP 6.6.1", "in_general": "The crystal is relaxed with density functional theory in VASP, a plane-wave PAW code, using optB86b-vdW, a nonlocal van der Waals functional, with spin. DFT starts from a learned potential's guess (PET-MAD or PET-OMat) where that lies near the starting structure, and from the starting structure too where the guess goes far. A few collinear magnetic orders are tried wherever a moment survives, and the relaxation keeps the starting symmetry unless such an order lowers it. All this is at 0 K, for perfectly ordered crystals, without zero-point energy, spin–orbit coupling or a Hubbard U. VASP gives the energies, forces and stresses, and our own optimiser moves the atoms and the cell, with the stress corrected for the finite cutoff."}, "values": {"volume_Å3_per_atom": 13.17, "density_g_per_cm3": 4.79, "formation_energy_eV_per_atom": -2.55, "band_gap_eV": 3.99, "least_direct_gap_eV": 3.99, "magnetic_order": "none"}, "structure": {"origin_choice": 2, "cell": {"a": 7.073, "c": 6.319}, "sites": [["Y", "4a", 0, 0.75, 0.125], ["As", "4b", 0, 0.25, 0.375], ["O", "16h", 0, 0.068, 0.1991]], "relaxed_in": "optB86b-vdW", "starting_structure": "a calculated one from the Materials Project", "before_relaxation": {"space_group": "I4_1/amd", "origin_choice": 2, "cell": {"a": 7.068, "c": 6.311}, "sites": [["Y", "4a", 0, 0.75, 0.125], ["As", "4b", 0, 0.25, 0.375], ["O", "16h", 0, 0.0682, 0.2]]}}, "notes_on_the_results": {"notes": ["Relaxed YAsO₄: space group I4_1/amd, 12 atoms in the primitive cell, 13.17 Å³ per atom, 4.79 g/cm³", "Neighbours: Y has 8 O (4 at 2.30 and 4 at 2.42 Å). As has 4 O at 1.70 Å [AsO₄ tetrahedron, angles 98 to 115°]. O has 1 As at 1.70 Å and 2 Y at 2.30 and 2.42 Å. The shortest Y–Y distance is 3.87 Å.", "Formation energy: −2.550 eV per atom, from hcp Y (space group P6_3/mmc), grey As (space group R-3m) and O₂ molecules.", "Magnetism: no moments survive from a start with parallel spins.", "Band gap (optB86b-vdW): 3.99 eV, direct, at Γ."]}, "run_times": {"this_calculation": ["VASP, optB86b-vdW single point, 2 runs (12 atoms): 52 s (3×3×3 k-mesh, spin-polarised, light settings) and 1.7 min (5×5×5 k-mesh) on 16 vCPUs (AMD EPYC).", "The learned potential PET-OMat, finite-difference Hessian to precondition DFT's relaxation (12 atoms): 9 s on 4 vCPUs (AMD EPYC).", "VASP, optB86b-vdW relaxation (12 atoms, 3×3×3 k-mesh, 4 steps): 2.0 min on 16 vCPUs (AMD EPYC).", "VASP, optB86b-vdW single point with band energies (12 atoms, 4×4×4 k-mesh, bands at 79 k-points): 2.1 min on 16 vCPUs (AMD EPYC).", "Together these used 1.8 vCPU-hours."]}}